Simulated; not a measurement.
{"formula": "BaRuAl3", "space_group": "Pm-3m", "property": "plasma frequency and Fermi velocity", "method": {"name": "r²SCAN", "program": "The DFT code and BoltzTraP2 26.3.1", "known_error": "In our tests on 28 metals, its plasma frequencies missed the measured ones by 13% in the median and were mostly too high, most of all in the magnets Fe and FeSn, at 1.7 and 2.6 times the measured."}, "notes": ["BoltzTraP2 interpolated the bands from 182 irreducible k-points. The sums over the Fermi surface are at 300 K, without spin–orbit coupling. The plasma frequency is Drude's, unscreened. All electrons are taken to have one mean free path λ, which isn't calculated. Correlations that make electrons heavier are left out."], "values": {"plasma_frequency_eV": 3.04, "rms_fermi_velocity_1e5_m_per_s": 4.63, "resistivity_times_mean_free_path_1e-16_ohm_m2": 25.5}, "structure": {"cell": {"a": 4.825}, "sites": [["Ba", "1a", 0, 0, 0], ["Ru", "1b", 0.5, 0.5, 0.5], ["Al", "3c", 0, 0.5, 0.5]], "relaxed_in": "r²SCAN", "starting_structure": "a calculated one from the Alexandria database"}, "ground_state": {"method": "r²SCAN", "program": "dft", "energy_above_hull_meV_per_atom": 91, "magnetic_order": "none"}, "notes_on_the_results": {"notes": ["On their own k-mesh, these sums have 0.37 states per eV and atom at the Fermi level."]}, "run_times": {"this_property": ["r²SCAN single point with band energies, 5 runs (5 atoms, 500 k-points): from 7 s (bands at 40 k-points) to 22 s (bands at 320 k-points) on 4 vCPUs, summing to 64 s.", "BoltzTraP2, band interpolation and Boltzmann transport, 3 runs (5 atoms, 3 bands): from 5 s (40 irreducible k-points) to 5 s (182 irreducible k-points) on 4 vCPUs (AMD EPYC), summing to 15 s.", "Together these used 5.3 vCPU-minutes."]}}